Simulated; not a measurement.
{"formula": "Ag2Au8Sb", "space_group": "P4/mmm", "property": "relaxed structure and formation energy", "method": {"name": "r²SCAN", "program": "dft", "known_error": "On alloys and other crystals with few anions or none in our tests, it missed measured formation enthalpies by 0.05 eV per atom and volumes by 1.5% on average. Its competing phases and elements may have used any of our builds. Put on one zero, their energies agreed within 0.13 meV per atom in nine of ten, but about one magnetic run in fifty ended in another state."}, "notes": ["A learned potential took the relaxation's first steps, and DFT finished it. No distortion of lower symmetry was looked for, except any that an order of spins or orbitals brings, so the crystal may be unstable against one.", "The values with spin–orbit coupling rest on a further run, with no atom moved. All the others leave it out.", "The hull is built from a list of measured and predicted phases of these elements, in the same method. Most of those were relaxed by a learned potential and then loosely by DFT, which in a few left the potential's cell as it was.", "In our tests the cohesive energies of 22 transition metals missed by 0.4 eV per atom on average, and a compound carries its elements' errors in proportion.", "The states at the Fermi level are averaged over about 0.1 eV.", "A label such as Au1 counts that element's sites, in the structure's order.", "The formation energy is relative to fcc Ag, fcc Au and rhombohedral Sb.", "Our list of phases has no other structure of this formula, so none was compared."], "values": {"formation_energy_eV_per_atom": -0.002, "energy_above_hull_meV_per_atom": 50, "cohesive_energy_eV_per_atom": 3.24, "band_gap_eV": 0.0, "states_at_fermi_level_per_eV_per_atom": 0.33, "unenhanced_sommerfeld_coefficient_mJ_per_K2_per_mol_of_atoms": 0.79, "density_g_per_cm3": 15.3, "volume_Å3_per_atom": 18.88, "magnetic_order": "none", "formation_energy_with_spin_orbit_eV_per_atom": 0.003, "band_gap_with_spin_orbit_eV": 0.0, "states_at_fermi_level_with_spin_orbit_per_eV_per_atom": 0.35, "dimensions_of_bonding": 3, "is_polar": false, "nearest_neighbours_Å": {"Au–Sb": 2.88, "Ag–Au": 2.89, "Au–Au": 2.89}, "neighbours": {"Ag": "12 Au (4 at 2.89, 4 at 2.92 and 4 at 2.93 Å) [cuboctahedron]", "Au1": "8 Au (4 at 2.89 and 4 at 2.91 Å) and 4 Ag at 2.92 Å [cuboctahedron]", "Au2": "4 Ag at 2.89 Å and 8 Au (4 at 2.91 and 4 at 2.94 Å) [cuboctahedron]", "Au3": "2 Sb at 2.88 Å, 6 Au (4 at 2.89 and 2 at 2.94 Å) and 2 Ag at 2.93 Å", "Sb": "8 Au at 2.88 Å [distorted cube]"}, "lowest_mixture_of_other_formulas": [{"formula": "AgAu3", "space_group": "Pm-3m", "share_of_atoms": 0.618, "formation_energy_eV_per_atom": -0.06, "structure_is_from": "the Materials Project"}, {"formula": "AgAu8", "space_group": "I4/mmm", "share_of_atoms": 0.245, "formation_energy_eV_per_atom": -0.028, "structure_is_from": "Alexandria"}, {"formula": "AuSb2", "space_group": "Pa-3", "share_of_atoms": 0.136, "formation_energy_eV_per_atom": -0.059, "structure_is_from": "the Materials Project"}], "energy_above_that_mixture_meV_per_atom": 50}, "structure": {"cell": {"a": 4.087, "c": 12.428}, "sites": [["Ag", "2g", 0, 0, 0.3319], ["Au", "2e", 0, 0.5, 0.5], ["Au", "2h", 0.5, 0.5, 0.3329], ["Au", "4i", 0, 0.5, 0.1631], ["Sb", "1a", 0, 0, 0]], "relaxed_in": "r²SCAN", "before_relaxation": {"source": "a calculated one from the Alexandria database", "space_group": "P4/mmm", "cell": {"a": 4.135, "c": 12.51}, "sites": [["Ag", "2g", 0, 0, 0.3317], ["Au", "2e", 0, 0.5, 0.5], ["Au", "2h", 0.5, 0.5, 0.3328], ["Au", "4i", 0, 0.5, 0.1623], ["Sb", "1a", 0, 0, 0]]}}, "notes_on_the_results": {"notes": ["No lower state came from starting with parallel spins."]}, "run_times": {"relaxation_and_ground_state": ["The learned potential PET-MAD, first guess at the structure, which DFT may not use (11 atoms): 9 s on 4 vCPUs (AMD EPYC).", "r²SCAN single point, 5 runs (11 atoms): from 9 s (144 k-points, light settings) to 19 s (432 k-points) on 4 vCPUs (AMD EPYC), summing to 71 s.", "r²SCAN relaxation (11 atoms, 243 k-points, 6 steps): 11 s on 16 vCPUs (AMD EPYC).", "r²SCAN single point with band energies (11 atoms, 200 k-points, bands at 123 k-points): 13 s on 16 vCPUs (AMD EPYC).", "r²SCAN single point with density of states (11 atoms, 147 k-points, 1,176-point k-mesh for the density of states): 11 s on 16 vCPUs (AMD EPYC).", "r²SCAN+SOC single point with density of states (11 atoms, 147 k-points, 1,176-point k-mesh for the density of states): 31 s on 16 vCPUs (AMD EPYC).", "Together these used 23 vCPU-minutes."]}}